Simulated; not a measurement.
{"formula": "Sr3WN4", "space_group": "Pmn2_1", "property": "point defect", "of": {"defect": "W on N's site", "site": ["N", "4b", 0.2023, 0.692, 0.5525]}, "method": {"name": "HSE06 supercell at one k-point, with the atoms held where r²SCAN left them after a search in PBEsol, and corrected for its size", "program": "VASP 6.6.1, with our DFT code for the band gap and the permittivities, and pydefect 0.10.1 for the correction"}, "notes": ["VASP then ran HSE06 on six of the defect's structures and on the perfect cell, with the atoms held. Those are the states that were stable in r²SCAN or might become so, with any other spin that lay lowest in PBEsol but that neither of the two could hold, and the hybrid hasn't tested any other charge. The valence-band top is the perfect cell's highest level, moved by r²SCAN's step from its k-point to the true top, and the gap of 3.1 eV is HSE06's by our DFT code. These values leave out spin–orbit coupling, which hardly changes the ground state's gap.", "The remaining notes are on the crystal's structure and ground state.", "The gap in r²SCAN is typically 20 to 30% too narrow, by our tests."], "caution": "Some of these results are doubtful; see the notes after them.", "values": {"host_band_gap_eV": 3.13, "stable_charges": [2, 1, 0], "further_charges_may_be_stable": true, "transition_levels": [{"charges": "+2/+1", "above_valence_band_eV": 1.24, "below_conduction_band_eV": 1.89}, {"charges": "+1/0", "above_valence_band_eV": 2.3, "below_conduction_band_eV": 0.83}]}, "structure": {"cell": {"a": 7.922, "b": 6.885, "c": 5.69}, "sites": [["Sr", "2a", 0, 0.1437, 0], ["Sr", "4b", 0.2433, 0.3255, 0.4989], ["W", "2a", 0, 0.821, 0.4662], ["N", "2a", 0, 0.0878, 0.5459], ["N", "2a", 0, 0.8161, 0.142], ["N", "4b", 0.2023, 0.692, 0.5525]], "relaxed_in": "r²SCAN", "starting_structure": "a calculated one from the Open Quantum Materials Database"}, "ground_state": {"method": "r²SCAN", "program": "our DFT code", "energy_above_hull_meV_per_atom": 49, "magnetic_order": "none"}, "notes_on_the_results": {"notes": ["Charges from +2 to −3 were calculated, in a supercell of 64 atoms whose images lie 11.4 Å apart. There, at one mean-value k-point, away from Γ, VASP relaxed 29 defect structures with PBEsol, and then, with r²SCAN, the best at each charge that the defect held. A relaxation stops, often at its first step in the second functional, once it is predicted to gain under 4 meV more in the first or 8 meV in the second, and that gain is counted. One that runs out of steps may have up to 50 meV left. The size correction (after Kumagai and Oba) uses a static permittivity of 8.9 to 11.7 by axis. Of two sites it is on the one that is lowest at a charge of +1, by 1.23 eV in PBEsol. Its other charges were started only there, and on another site its levels may differ.", "As the Fermi level rises through the gap, the defect's charge seems to go from +2 to +1, then 0. (+2/+1) lies 1.24 eV above the valence-band top and 1.89 eV below the conduction-band bottom. (+1/0) lies 2.30 eV above the valence-band top and 0.83 eV below the conduction-band bottom. No negative state was found to be stable in the gap (though the crossing (0/−2) lies only 0.04 eV inside the conduction band).", "Counting from the valence-band top, the study from r²SCAN's energies, in the same gap, has (+2/+1) at 1.27 eV; (+1/0) at 2.27 eV; (0/−2) at 3.10 eV.", "At a charge of +1, with two unpaired electrons and 66% of the atoms' spin on one W, it has 2 N at 1.91 to 1.98 Å, where N had 1 W at 1.90 Å and 3 Sr at 2.56 to 2.63 Å (of which 3 Sr are now 2.89 to 4.86 Å away and 1 W is now 3.03 Å away), and lies 2.3 Å off the site, and one Sr atom has moved 1.6 Å off its site. At a charge of 0, with one unpaired electron and 84% of the atoms' spin on one W, it has 2 N at 1.96 Å, where N had 1 W at 1.90 Å and 3 Sr at 2.56 to 2.63 Å (of which 3 Sr are now 2.85 to 4.83 Å away and 1 W is now 2.92 Å away), and lies 2.2 Å off the site, and one Sr atom has moved 1.6 Å off its site. At a charge of +2, with one unpaired electron and 88% of the atoms' spin on two W, it has 2 N at 1.89 to 1.92 Å, where N had 1 W at 1.90 Å and 3 Sr at 2.56 to 2.63 Å (of which 3 Sr are now 3.00 to 4.79 Å away and 1 W is now 2.76 Å away), and lies 2.1 Å off the site, and one Sr atom has moved 1.7 Å away from the defect's site.", "At a charge of +1 at least one starting structure didn't settle, or rearranged the whole cell, and is left out. It didn't settle on every site, so a lower one may have been missed. Where W has a partly filled d or f shell, its levels are less sure, since its structures and spins come from semilocal functionals, and a hybrid too can misplace such a shell.", "Each charge's spin was chosen at a k-point that splits degenerate levels, and in PBEsol unless another came close there, so a higher one may be the true one. At a charge of +1, 0 and +2 it has moved so far that it is really an interstitial beside a vacancy. Only the nearest neighbours are listed, so longer bonds may be left out.", "The study in r²SCAN has these doubts, which the hybrid hasn't tested. A separate search, for the crystal's doping limits, found this defect lower, with a formation energy at the valence-band top of 2.16 eV at a charge of +4 and 2.92 eV at +3, though perhaps on another site. So a stable charge or a level may be missing or wrong here.", "In r²SCAN another spin lay about as low at a charge of +1. The hybrid may not have been run with that spin, so such a charge may be more stable than it seems here.", "HSE06 often makes so wide a gap too narrow, by a few tenths of an eV or, in the widest, by over 2 eV, so levels may lie further from one edge or both than is given, and one just inside the true gap may be missed.", "The remaining notes are on the crystal's structure and ground state.", "The crystal lies 49 meV per atom above another structure of this formula, one built by analogy with a form of Sr₃MoN₄, in space group C2/c."], "on_the_method": {"known_error": "This sort of defect wasn't checked systematically, but donors' levels deeper than 0.1 eV were 0.3 eV from measured ones on average, and anion vacancies' 0.5 eV."}}, "run_times": {"this_property": ["Our DFT code, r²SCAN single point (16 atoms, 36 k-points): 10 s on 4 vCPUs (AMD EPYC).", "Our DFT code, HSE06 single point with band energies (16 atoms, 36 k-points, bands at 1 k-point): 65 s on 16 vCPUs (AMD EPYC).", "Our DFT code, r²SCAN single point with band energies (16 atoms, 90 k-points, bands at 4 k-points): 20 s on 4 vCPUs (AMD EPYC).", "Our DFT code, r²SCAN DFPT Γ-point phonons, permittivity and Born charges with their ground state (16 atoms, 48 k-points, further k-points of its own for the field's response): 57 s on 16 vCPUs (AMD EPYC).", "pydefect, finite-size charge corrections, 38 runs: 2 to 3 s each on 4 vCPUs (AMD EPYC), summing to 87 s.", "Its runs, timed or not, include those on the perfect crystal, and the semilocal search for the defect's structures."]}}